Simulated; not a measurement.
{"formula": "FeSeS", "space_group": "Pmn2_1", "property": "spin–orbit splittings at the band edges", "method": {"name": "r²SCAN with spin–orbit coupling", "program": "dft", "known_error": "In our tests on 11 semiconductors with no atom heavier than tellurium, r²SCAN's split-off energies were typically 5% under the measured ones (in Carrier and Wei, arXiv:cond-mat/0403409), while its gaps are usually too narrow, and its spin splittings have had only one test against measurement (Sakano et al., arXiv:1205.3005)."}, "notes": ["The bands, and so the gap, were made self-consistent with spin–orbit coupling, with no atom moved.", "Coordinates of k are in the reciprocal axes of the conventional cell."], "structure": {"cell": {"a": 3.482, "b": 4.615, "c": 5.583}, "sites": [["Fe", "2a", 0, 0.2353, 0], ["Se", "2a", 0, 0.4583, 0.3757], ["S", "2a", 0, 0.0419, 0.6297]], "relaxed_in": "r²SCAN", "starting_structure": "a calculated one from the Open Quantum Materials Database"}, "values": {"r²SCAN_gap_without_the_coupling_eV": 1.0, "r²SCAN_gap_with_the_coupling_eV": 0.98, "valence_top_at": "near k = (0.01, 0.4, 0)", "conduction_bottom_at": "zone-boundary point k = (0.5, 0, 0.5)", "valence_spin_splitting_meV": 5, "conduction_spin_splitting_meV": 0, "conduction_spin_splitting_coefficient_α_eV_Å": "under 0.05"}, "ground_state": {"method": "r²SCAN", "program": "dft", "energy_above_hull_meV_per_atom": 33, "magnetic_order": "none"}, "notes_on_the_results": {"notes": ["Without the coupling, neither edge is a threefold level that lies clear of the other bands, so no split-off energy is given.", "Spins at the valence edge: the band's two branches lie 4.9 meV apart. The edge lies 0.143 Å⁻¹ from the zone-boundary point k = (0, 0.5, 0), where time reversal makes them meet, and 98 meV higher than the band there. That is more than the splitting, so the edge has been moved by something else, and no linear coefficient describes it. Close to that point the band's branches part by 2αk, with α of 0.17 eV Å along [1 0 0] and next to nothing across it, which doesn't count as the edge's.", "Spins at the conduction edge: the band's two branches lie within 1 meV of each other. Near the zone-boundary point k = (0.5, 0, 0.5) they have no splitting that is linear in k, or one with a coefficient under 0.05 eV Å. The fit gives about 0.042, which is too small to be resolved here.", "The remaining notes are on the crystal's structure and ground state.", "Another structure of this formula, one from Alexandria in space group P2_1/c, lies 7 meV per atom below the crystal.", "At its size, the gap in r²SCAN is typically 20 to 40% too narrow, by our tests, and can be under half the real one."]}, "run_times": {"this_property": ["r²SCAN+SOC single point with band energies (6 atoms, 96 k-points, with a search for the band edges over many further k-points): 26 s on 16 vCPUs (Intel Xeon)."]}}